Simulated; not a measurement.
{"formula": "SrS3", "space_group": "Aea2", "property": "point defect", "of": {"defect": "As on S's site", "site": ["S", "4a", 0, 0, 0.4635]}, "method": {"name": "HSE06 supercell at one k-point, with the atoms held where r²SCAN+rVV10 left them after a search in PBEsol, and corrected for its size", "program": "VASP 6.6.1, with our DFT code for the band gap and the permittivities, and pydefect 0.10.1 for the correction"}, "notes": ["Only the nearest neighbours are listed, so longer bonds may be left out.", "The remaining notes are on the crystal's structure and ground state.", "A real form can lie above another if it is made at high pressure or temperature. DFT can also misrank two forms, as r²SCAN puts rutile above anatase, and hcp Co above bcc.", "The gap in r²SCAN+rVV10 is typically 20 to 30% too narrow, by our tests."], "caution": "Some of these results are doubtful; see the notes after them.", "values": {"host_band_gap_eV": 2.02, "stable_charges": [0, -1], "transition_levels": [{"charges": "0/-1", "above_valence_band_eV": 0.94, "below_conduction_band_eV": 1.09}]}, "structure": {"cell": {"a": 6.825, "b": 8.121, "c": 7.088}, "sites": [["Sr", "4a", 0, 0, 0], ["S", "4a", 0, 0, 0.4635], ["S", "8b", 0.1394, 0.1673, 0.6405]], "relaxed_in": "r²SCAN+rVV10", "starting_structure": "a calculated one from the Materials Project"}, "ground_state": {"method": "r²SCAN+rVV10", "program": "our DFT code", "energy_above_hull_meV_per_atom": 22, "magnetic_order": "none"}, "notes_on_the_results": {"notes": ["Charges from +1 to −1 were calculated, in a supercell of 48 atoms whose images lie 10.6 Å apart. There, at one mean-value k-point, away from Γ, VASP relaxed ten defect structures with PBEsol, and then, with r²SCAN+rVV10, the best at each charge that the defect held. A relaxation stops, often at its first step in the second functional, once it is predicted to gain under 4 meV more in the first or 8 meV in the second, and that gain is counted. One that runs out of steps may have up to 50 meV left. The size correction (after Kumagai and Oba) uses a static permittivity of 8.0 to 15.8 by axis. Of two sites it is on the one that is lowest at a charge of −1, by 1.28 eV in PBEsol. Its other charges were started only there, and on another site its levels may differ.", "VASP then ran HSE06 on four of the defect's structures and on the perfect cell, with the atoms held. Those are the states that were stable in r²SCAN or might become so, and the hybrid hasn't tested any other charge. The valence-band top is the perfect cell's highest level, moved by r²SCAN's step from its k-point to the true top, and the gap of 2.0 eV is HSE06's by our DFT code.", "As the Fermi level rises through the gap, the defect's charge goes from 0 to −1. (0/−1) lies 0.94 eV above the valence-band top and 1.09 eV below the conduction-band bottom. No positive state was found to be stable in the gap (though the crossing (+1/0) lies only 0.09 eV inside the valence band).", "Counting from the valence-band top, the study from r²SCAN+rVV10's energies, in the same gap, has (+1/0) at 0.15 eV; (0/−1) at 0.91 eV. Not all of that study's levels are settled.", "At a charge of −1, it has 2 S at 2.27 Å, where S had 2 S at 2.08 Å. At a charge of 0, with one unpaired electron and 59% of the atoms' spin on one As, it has 2 S at 2.21 Å, where S had 2 S at 2.08 Å.", "At a charge of +1, HSE06 leaves a force of 0.7 eV/Å, net of any in the perfect cell, on an atom of a localised state that misses being stable by 0.09 eV, so that state might gain up to some tenths of an eV by relaxing.", "The remaining notes are on the crystal's structure and ground state.", "Another structure of this formula, one built by analogy with a form of BaS₃, in space group P-42_1m, lies 10 meV per atom below the crystal."], "on_the_method": {"known_error": "Only two deep acceptors' levels were checked, which were 0.06 and 0.13 eV deeper than measured."}}, "run_times": {"this_property": ["Our DFT code, r²SCAN single point, 2 runs (8 atoms): 5 s (60 k-points) and 8 s (192 k-points) on 4 vCPUs.", "Our DFT code, r²SCAN single point with band energies (8 atoms, 60 k-points, bands at 79 k-points): 7 s on 16 vCPUs (Intel Xeon).", "Our DFT code, r²SCAN single point with band energies (8 atoms, 60 k-points, bands at 15 k-points): 7 s on 4 vCPUs (AMD EPYC 9R45).", "Our DFT code, HSE06 single point with band energies (8 atoms, 108 k-points, bands at 2 k-points): 58 s on 16 vCPUs (AMD EPYC).", "Our DFT code, r²SCAN single point with band energies (8 atoms, 108 k-points, bands at 4 k-points): 9 s on 4 vCPUs (AMD EPYC).", "Our DFT code, r²SCAN DFPT Γ-point phonons, permittivity and Born charges with their ground state (8 atoms, 128 k-points, further k-points of its own for the field's response): 31 s on 16 vCPUs (AMD EPYC).", "Our DFT code, r²SCAN DFPT Γ-point phonons with their ground state (8 atoms, 500 k-points): 40 s on 16 vCPUs (AMD EPYC).", "pydefect, finite-size charge corrections, 24 runs: 1 to 3 s each on 4 vCPUs, summing to 52 s.", "Its runs, timed or not, include those on the perfect crystal, and the semilocal search for the defect's structures."]}}